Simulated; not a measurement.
{"formula": "ScTiN2", "space_group": "R-3m", "property": "electric field gradients and quadrupole couplings", "method": {"name": "r²SCAN", "program": "dft", "known_error": "In our tests on 74 crystals, 83 quadrupole couplings of various elements lay typically 10% from the measured ones, and within 25% four times in five, though small ones can be far off."}, "notes": ["The gradients are for atoms at rest. Vzz is the tensor's principal value of largest size. A coupling is the size of eQVzz/h, for the isotope's tabulated quadrupole moment Q (Stone, IAEA, INDC(NDS)-0833, 2021)."], "caution": "Some of these results are doubtful; see the notes after them.", "values": {"sites": {"Sc": {"Vzz_1e21_V_per_m2": -0.32, "asymmetry": 0.0, "Vzz_axis": "along c", "isotope": "45Sc", "quadrupole_coupling_size_MHz": 1.72, "highest_NQR_line_MHz": 0.368}, "Ti": {"Vzz_1e21_V_per_m2": -0.55, "asymmetry": 0.0, "isotope": "49Ti", "quadrupole_coupling_size_MHz": 3.3, "highest_NQR_line_MHz": 0.706}, "N": {"Vzz_1e21_V_per_m2": -0.17, "asymmetry": 0.0, "isotope": "14N", "quadrupole_coupling_size_MHz": 0.082, "highest_NQR_line_MHz": 0.061}}}, "structure": {"cell": {"a": 3.068, "c": 15.154}, "sites": [["Sc", "3a", 0, 0, 0], ["Ti", "3b", 0, 0, 0.5], ["N", "6c", 0, 0, 0.2454]], "relaxed_in": "r²SCAN", "starting_structure": "a calculated one, made by putting other elements into a structure from the Materials Project or the Crystallography Open Database and relaxing it with the learned potential PET-OMat"}, "ground_state": {"method": "r²SCAN", "program": "dft", "energy_above_hull_meV_per_atom": 0, "magnetic_order": "none"}, "notes_on_the_results": {"notes": ["At Ti and N, a coarser mesh of k-points may change the gradient by up to a quarter, or by 0.04 × 10²¹ V/m² where it is small."]}, "run_times": {"this_property": ["r²SCAN single point with electric field gradients (4 atoms, 23,328 k-points): 10 s on 16 vCPUs (AMD EPYC).", "r²SCAN single point with electric field gradients (4 atoms, 10,584 k-points): 13 s on 4 vCPUs (AMD EPYC).", "Together these used 3.5 vCPU-minutes."]}}